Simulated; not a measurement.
{"formula": "Ca4GdO(BO3)3", "space_group": "Cm", "property": "relaxed structure and ground state", "method": {"name": "LAK", "program": "VASP 6.6.1", "in_general": "The crystal is relaxed with density functional theory in VASP, a plane-wave PAW code, using LAK, a meta-GGA functional, with spin. DFT starts from a learned potential's guess (PET-MAD or PET-OMat) where that lies near the starting structure, and from the starting structure too where the guess goes far. A few collinear magnetic orders are tried wherever a moment survives, and the relaxation keeps the starting symmetry unless such an order lowers it. All this is at 0 K, for perfectly ordered crystals, without zero-point energy, spin–orbit coupling, a Hubbard U or long-range dispersion forces. VASP gives the energies, forces and stresses, and our own optimiser moves the atoms and the cell, with the stress corrected for the finite cutoff."}, "caution": "Some of these results are doubtful; see the notes after them.", "structure": {"cell": {"a": 8.112, "b": 16.081, "c": 3.571, "beta": 101.32}, "sites": [["Ca", "4b", 0, 0.1129, 0], ["Ca", "4b", 0.1229, 0.3176, 0.3286], ["Gd", "2a", 0.3597, 0, 0.6733], ["B", "2a", 0.7352, 0, 0.3731], ["B", "4b", 0.3089, 0.1949, 0.754], ["O", "2a", 0.1847, 0, 0.0923], ["O", "2a", 0.5614, 0, 0.2769], ["O", "4b", 0.1521, 0.1724, 0.5574], ["O", "4b", 0.3207, 0.4255, 0.4209], ["O", "4b", 0.3275, 0.2691, 0.9489], ["O", "4b", 0.4466, 0.1435, 0.7512]], "relaxed_in": "LAK", "starting_structure": "a measured one from the Crystallography Open Database", "before_relaxation": {"space_group": "Cm", "cell": {"a": 8.078, "b": 15.981, "c": 3.552, "beta": 101.26}, "sites": [["Ca", "4b", 0, 0.1127, 0], ["Ca", "4b", 0.1203, 0.3184, 0.3258], ["Gd", "2a", 0.3585, 0, 0.6737], ["B", "2a", 0.7347, 0, 0.3748], ["B", "4b", 0.3076, 0.1944, 0.7556], ["O", "2a", 0.1844, 0, 0.0949], ["O", "2a", 0.5609, 0, 0.2824], ["O", "4b", 0.151, 0.1724, 0.5591], ["O", "4b", 0.3196, 0.4254, 0.4227], ["O", "4b", 0.3275, 0.2684, 0.951], ["O", "4b", 0.4447, 0.143, 0.7518]]}}, "values": {"volume_Å3_per_atom": 12.69, "density_g_per_cm3": 3.71, "formation_energy_eV_per_atom": -3.218, "band_gap_eV": 4.97, "least_direct_gap_eV": 4.98, "magnetic_order": "ferromagnetic", "net_spin_moment_μB_per_formula_unit": 7.0, "largest_atomic_spin_moment_μB": 6.9}, "measured": ["Measured at an unlisted temperature: a = 8.078 Å, b = 15.981 Å, c = 3.552 Å and β = 101.26° (Mougel et al., Journal of Materials Chemistry, 1998; COD 7209446). The relaxed volume is 1.6% larger. In the measured cell, the relaxed fractional coordinates put every atom within 0.03 Å of its measured place."], "notes_on_the_results": {"notes": ["Relaxed Ca₄GdO(BO₃)₃: space group Cm, 18 atoms in the primitive cell, 12.69 Å³ per atom, 3.71 g/cm³", "Neighbours: Ca1 has 6 O at 2.33 to 2.39 Å [CaO₆ octahedron, angles 80 to 101°]. Ca2 has 7 O at 2.34 to 2.87 Å [1 more O at 2.97 Å]. Gd has 6 O at 2.26 to 2.44 Å [GdO₆ octahedron, angles 77 to 104°; 2 more O at 3.23 Å]. B1 and B2 have 3 O at 1.37 to 1.39 Å. O1 has 2 Gd at 2.26 and 2.27 Å and 2 Ca at 2.34 Å. O2 has 1 B at 1.38 Å and 2 Gd at 2.36 and 2.44 Å. O3 and O4 have 1 B at 1.38 Å and 3 Ca at 2.33 to 2.47 Å. O5 has 1 B at 1.37 Å and 4 Ca at 2.34 to 2.87 Å. O6 has 1 B at 1.39 Å, 2 Ca at 2.35 and 2.36 Å and 1 Gd at 2.41 Å. The shortest Ca–B distance is 2.75 Å, Ca–Ca 3.57 Å, Gd–Gd 3.57 Å and Ca–Gd 3.81 Å.", "Formation energy: −3.218 eV per atom, from fcc Ca (space group Fm-3m), ferromagnetic hcp Gd (space group P6_3/mmc), α-rhombohedral B (space group R-3m) and O₂ molecules.", "Magnetism: undecided, since the lowest states are too close to rank with confidence. One has opposed spins and no net moment, and the results here are for another, which is ferromagnetic, with a net moment of 7.00 μB per formula unit (μ₀M = 0.357 T). The moments within atomic spheres, whose radii are about 0.4 of each atom's shortest bond and so grow with it, are Gd 6.90 μB.", "No state is clearly lower than this one, of those found from seven collinear starts. On the structure relaxed from parallel spins, rougher runs with fewer k-points give the states these energies in meV per Gd, by the share of Gd–Gd pairs that are opposed: half at 3.57 Å, all at 8.11 Å and half at 9.01 Å, −10.7; all at 3.57 Å, all at 8.11 Å and half at 9.01 Å, −1.8; all at 3.57 Å, none at 8.11 Å and none at 9.01 Å, −1.5; parallel, 0. With the full k-points, and relaxed only where that promised a gain, the best other state lies 2.3 meV per Gd lower. That is within these runs' error, and here parallel spins are shown. The list leaves out further states, from +1.0 up.", "The rougher runs and the final ones disagree by far more than their k-points explain, so they probably reached different fillings of the orbitals. So the differences from parallel spins in the list aren't couplings of the spins and aren't counted as such, and the order is in doubt.", "Band gap (LAK): 4.97 eV, from the top of the valence bands at Γ in the minority spin to the bottom of the conduction bands at Γ in the other. The least direct gap within one spin is 4.98 eV, at Γ."], "on_the_method": {"caveats": ["The rougher runs and the final ones disagree by far more than their k-points explain, so they probably reached different fillings of the orbitals. So the differences from parallel spins in the list aren't couplings of the spins and aren't counted as such, and the order is in doubt."]}}, "run_times": {"this_calculation": ["VASP, LAK single point, 8 runs (spin-polarised, light settings): from 4.2 min (18 atoms, 20 k-points) to 17 min (36 atoms, 12 k-points) on 4 vCPUs (Intel Xeon), summing to 80 min.", "VASP, LAK single point, 7 runs (spin-polarised): from 5.3 min (36 atoms, 10 k-points, light settings) to 77 min (72 atoms, 20 k-points) on 16 vCPUs (AMD EPYC), summing to 2.4 h.", "VASP, LAK single point (72 atoms, 3×3×3 k-mesh, spin-polarised): 65 min on 32 vCPUs (AMD EPYC).", "The learned potential PET-OMat, finite-difference Hessian to precondition DFT's relaxation (18 atoms): 15 s on 4 vCPUs (AMD EPYC).", "VASP, LAK relaxation (18 atoms, 24 k-points, spin-polarised, 3 steps): 14 min on 16 vCPUs (AMD EPYC).", "VASP, LAK single point with band energies (18 atoms, 80 k-points, bands at 99 k-points, spin-polarised): 32 min on 16 vCPUs (AMD EPYC).", "Together these used 91 vCPU-hours."]}}